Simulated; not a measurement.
{"formula": "ScHfB4", "space_group": "Immm", "property": "plasma frequency and Fermi velocity", "method": {"name": "r²SCAN", "program": "The DFT code and BoltzTraP2 26.3.1", "known_error": "In our tests on 28 metals, its plasma frequencies missed the measured ones by 13% in the median and were mostly too high, most of all in the magnets Fe and FeSn, at 1.7 and 2.6 times the measured."}, "notes": ["BoltzTraP2 interpolated the bands from 561 irreducible k-points. The sums over the Fermi surface are at 300 K, without spin–orbit coupling. The plasma frequency is Drude's, unscreened. All electrons are taken to have one mean free path λ, which isn't calculated. Correlations that make electrons heavier are left out."], "structure": {"cell": {"a": 3.137, "b": 5.438, "c": 6.99}, "sites": [["Sc", "2a", 0, 0, 0], ["Hf", "2c", 0.5, 0.5, 0], ["B", "8l", 0, 0.3334, 0.2505]], "relaxed_in": "r²SCAN", "starting_structure": "a calculated one from the Open Quantum Materials Database"}, "values": {"plasma_frequency_eV": 5.33, "rms_fermi_velocity_1e5_m_per_s": 7.62, "resistivity_times_mean_free_path_1e-16_ohm_m2": 13.5, "lowest_plasma_frequency_eV": 5.08, "highest_plasma_frequency_eV": 5.51, "resistivity_times_mean_free_path_along_best_axis_1e-16_ohm_m2": 12.9, "resistivity_times_mean_free_path_along_worst_axis_1e-16_ohm_m2": 14.8}, "ground_state": {"method": "r²SCAN", "program": "dft", "energy_above_hull_meV_per_atom": 0, "magnetic_order": "none"}, "notes_on_the_results": {"notes": ["The plasma frequency is 5.51 eV along c, 5.41 along a and 5.08 along b, with a root mean square of 5.33. On their own k-mesh, these sums have 0.19 states per eV and atom at the Fermi level.", "The resistivity times λ is 12.9 × 10⁻¹⁶ Ω m² along a, 13.0 along c and 14.8 along b, with a harmonic mean of 13.5."]}, "run_times": {"this_property": ["r²SCAN single point with band energies, 2 runs (6 atoms, 800 k-points): 9 s (bands at 200 k-points) and 13 s (bands at 320 k-points) on 4 vCPUs (AMD EPYC).", "r²SCAN single point with band energies (6 atoms, 800 k-points, bands at 561 k-points): 8 s on 16 vCPUs (AMD EPYC).", "BoltzTraP2, band interpolation and Boltzmann transport, 2 runs (6 atoms, 3 bands): 6 s (200 irreducible k-points) and 7 s (561 irreducible k-points) on 4 vCPUs (AMD EPYC).", "Together these used 4.5 vCPU-minutes."]}}